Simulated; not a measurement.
{"formula": "Sr2MgPd3Sn4", "space_group": "P-4m2", "property": "plasma frequency and Fermi velocity", "method": {"name": "r²SCAN", "program": "The DFT code and BoltzTraP2 26.3.1", "known_error": "In our tests on 28 metals, its plasma frequencies missed the measured ones by 13% in the median and were mostly too high, most of all in the magnets Fe and FeSn, at 1.7 and 2.6 times the measured."}, "notes": ["BoltzTraP2 interpolated the bands from 544 irreducible k-points. The sums over the Fermi surface are at 300 K, without spin–orbit coupling. The plasma frequency is Drude's, unscreened. All electrons are taken to have one mean free path λ, which isn't calculated. Correlations that make electrons heavier are left out."], "structure": {"cell": {"a": 4.588, "c": 11.416}, "sites": [["Sr", "2g", 0, 0.5, 0.2527], ["Mg", "1a", 0, 0, 0], ["Pd", "1b", 0.5, 0.5, 0], ["Pd", "2g", 0, 0.5, 0.6254], ["Sn", "1c", 0.5, 0.5, 0.5], ["Sn", "1d", 0, 0, 0.5], ["Sn", "2g", 0, 0.5, 0.8595]], "relaxed_in": "r²SCAN", "starting_structure": "a calculated one from the Alexandria database"}, "values": {"plasma_frequency_eV": 4.81, "rms_fermi_velocity_1e5_m_per_s": 6.87, "resistivity_times_mean_free_path_1e-16_ohm_m2": 15.1, "lowest_plasma_frequency_eV": 3.86, "highest_plasma_frequency_eV": 5.22, "resistivity_times_mean_free_path_along_best_axis_1e-16_ohm_m2": 12.6, "resistivity_times_mean_free_path_along_worst_axis_1e-16_ohm_m2": 25.0}, "ground_state": {"method": "r²SCAN", "program": "dft", "energy_above_hull_meV_per_atom": 47, "magnetic_order": "none"}, "notes_on_the_results": {"notes": ["The plasma frequency is 5.22 eV in the ab plane and 3.86 along c, with a root mean square of 4.81. On their own k-mesh, these sums have 0.45 states per eV and atom at the Fermi level.", "The resistivity times λ is 12.6 × 10⁻¹⁶ Ω m² in the ab plane and 25.0 along c, with a harmonic mean of 15.1."]}, "run_times": {"this_property": ["r²SCAN single point with band energies (10 atoms, 196 k-points, bands at 40 k-points): 29 s on 4 vCPUs (AMD EPYC).", "r²SCAN single point with band energies, 6 runs (10 atoms, 196 k-points): from 11 s (bands at 92 k-points) to 57 s (bands at 320 k-points) on 16 vCPUs (AMD EPYC), summing to 3.3 min.", "BoltzTraP2, band interpolation and Boltzmann transport, 4 runs (10 atoms, 7 bands): from 5 s (40 irreducible k-points) to 7 s (544 irreducible k-points) on 4 vCPUs (Intel Xeon), summing to 24 s.", "Together these used 56 vCPU-minutes."]}}